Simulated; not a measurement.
{"formula": "Ba2BiPaO6", "space_group": "Fm-3m", "property": "relaxed structure and formation energy", "method": {"name": "r²SCAN", "program": "dft", "known_error": "On compounds of Pa to Cm in our tests, with or without rVV10, it missed over 50 measured formation enthalpies by 0.07 to 0.08 eV per atom and 147 volumes by 2.2% on average. Its competing phases and elements may have used any of our builds. Put on one zero, their energies agreed within 0.13 meV per atom in nine of ten, but about one magnetic run in fifty ended in another state."}, "notes": ["A learned potential took the relaxation's first steps, and DFT finished it. No distortion of lower symmetry was looked for, except any that an order of spins or orbitals brings, so the crystal may be unstable against one.", "The values with spin–orbit coupling rest on a further run, with no atom moved. All the others leave it out. With Pa to Cm we haven't tested the coupling's effect on the formation energy against measurement, and it can differ much between functionals and between programs.", "The hull is built from a list of measured and predicted phases of these elements, in the same method. Most of those were relaxed by a learned potential and then loosely by DFT, which in a few left the potential's cell as it was.", "In our tests the cohesive energies of Th to Cm missed by up to 1 eV per atom.", "Without spin–orbit coupling, which lowers free atoms of Tl, Pb, Bi and Po, the cohesive energy is too high.", "The formation energy is relative to bcc Ba, rhombohedral Bi, tetragonal Pa and O₂ molecules.", "Our list of phases has no other structure of this formula, so none was compared.", "Few compounds of Pa have been made, so a missing competing phase is likelier than usual.", "Protactinium has no stable isotope, so this crystal is radioactive.", "Where empty 5f levels set the gap, that in r²SCAN can be far narrower than a hybrid functional's, and we haven't tested it against measurement.", "With spin–orbit coupling a gap in r²SCAN is usually too narrow, so it needn't be nearer the real one than the gap without."], "structure": {"cell": {"a": 8.945}, "sites": [["Ba", "8c", 0.25, 0.25, 0.25], ["Bi", "4a", 0, 0, 0], ["Pa", "4b", 0.5, 0.5, 0.5], ["O", "24e", 0.2586, 0, 0]], "relaxed_in": "r²SCAN", "before_relaxation": {"source": "a calculated one from the Alexandria database", "space_group": "Fm-3m", "cell": {"a": 9.017}, "sites": [["Ba", "8c", 0.25, 0.25, 0.25], ["Bi", "4a", 0, 0, 0], ["Pa", "4b", 0.5, 0.5, 0.5], ["O", "24e", 0.2592, 0, 0]]}}, "values": {"formation_energy_eV_per_atom": -2.91, "energy_above_hull_meV_per_atom": 64, "cohesive_energy_eV_per_atom": 5.89, "band_gap_eV": 2.5, "gap_is_direct": true, "least_direct_gap_eV": 2.5, "density_g_per_cm3": 7.52, "volume_Å3_per_atom": 17.9, "magnetic_order": "none", "formation_energy_with_spin_orbit_eV_per_atom": -2.869, "band_gap_with_spin_orbit_eV": 2.39, "least_direct_gap_with_spin_orbit_eV": 2.4, "dimensions_of_bonding": 3, "is_polar": false, "nearest_neighbours_Å": {"Pa–O": 2.16, "Bi–O": 2.31, "Ba–O": 3.16}, "neighbours": {"Ba": "12 O at 3.16 Å [BaO₁₂ cuboctahedron]", "Bi": "6 O at 2.31 Å [BiO₆ octahedron]", "Pa": "6 O at 2.16 Å [PaO₆ octahedron]", "O": "1 Pa at 2.16 Å, 1 Bi at 2.31 Å and 4 Ba at 3.16 Å"}, "shortest_distances_of_other_pairs_Å": {"Ba–Bi": 3.87, "Ba–Pa": 3.87}, "lowest_mixture_of_other_formulas": [{"formula": "Ba2Pa2O7", "space_group": "Imma", "share_of_atoms": 0.55, "formation_energy_eV_per_atom": -3.695, "structure_is_by_analogy": true}, {"formula": "Ba2Bi2O5", "space_group": "P2_1/c", "share_of_atoms": 0.45, "formation_energy_eV_per_atom": -2.091, "structure_is_from": "the Materials Project"}], "energy_above_that_mixture_meV_per_atom": 64}, "notes_on_the_results": {"notes": ["Through its 12 O, Ba shares faces with 6 Ba, 4 Bi and 4 Pa, and corners with 12 Ba. Through its 6 O, Bi shares faces with 8 Ba, and corners with 6 Pa. Through its 6 O, Pa shares faces with 8 Ba, and corners with 6 Bi.", "No moments survive from a start with parallel spins.", "The band gap is direct, at L."]}, "run_times": {"relaxation_and_ground_state": ["The learned potential PET-MAD, first guess at the structure, which DFT may not use (10 atoms): 13 s on 4 vCPUs (Intel Xeon).", "r²SCAN single point, 3 runs (10 atoms): from 9 s (4×4×4 k-mesh) to 13 s (6×6×6 k-mesh) on 4 vCPUs (Intel Xeon), summing to 35 s.", "r²SCAN relaxation (10 atoms, 4×4×4 k-mesh, 5 steps): 12 s on 4 vCPUs (Intel Xeon).", "r²SCAN single point with band energies, 2 runs (10 atoms, 4×4×4 k-mesh): 12 s (bands at 21 k-points) and 17 s (bands at 32 k-points) on 4 vCPUs (Intel Xeon).", "r²SCAN+SOC single point with band energies (10 atoms, 4×4×4 k-mesh, bands at 7 k-points): 21 s on 4 vCPUs (Intel Xeon).", "r²SCAN+SOC single point with band energies (10 atoms, 4×4×4 k-mesh, with a search for the band edges over many further k-points): 11 s on 16 vCPUs (Intel Xeon).", "Together these used 10 vCPU-minutes."]}}